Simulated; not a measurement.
{"formula": "ZrNbCo", "space_group": "Ima2", "property": "magnetic ground state among collinear orders", "method": {"name": "r²SCAN", "program": "dft", "known_error": "On metals of V to Ni other than oxides and halides in our tests, it told rightly whether a magnet has a net moment or is an antiferromagnet in 82 of 96, made strong magnets' net moments 14% too large on average, and gave moments to 13 of 22 that have no magnetic order. Its competing phases and elements may have used any of our builds. Put on one zero, their energies agreed within 0.13 meV per atom in nine of ten, but about one magnetic run in fifty ended in another state."}, "notes": ["r²SCAN puts the magnetic metals Cr, Fe and Co too low in energy beside many of their compounds, so one that has been made can seem unstable, most of all where that element is among its competing phases."], "values": {"magnetic_order": "none", "kind_of_order_is_decided_in_this_method": true, "net_moment_μB_per_formula_unit": 0.0}, "structure": {"cell": {"a": 5.213, "b": 6.235, "c": 6.144}, "sites": [["Zr", "4b", 0.25, 0.1604, 0], ["Nb", "4b", 0.25, 0.6693, 0.1724], ["Co", "4a", 0, 0, 0.3457]], "relaxed_in": "r²SCAN", "starting_structure": "a calculated one from the Alexandria database"}, "ground_state": {"method": "r²SCAN", "program": "dft", "energy_above_hull_meV_per_atom": 122}, "notes_on_the_results": {"notes": ["Another structure of this formula, one from Alexandria in space group Fmmm, lies 16 meV per atom below the crystal.", "No lower state came from starting with parallel or opposed spins."]}}